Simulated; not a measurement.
{"reaction": "SnMe3(OiPr) → SnMe2(OiPr) + Me", "what": "Loss of Me from isopropoxotrimethyltin as a radical, in the gas", "ligands": {"Me": "methyl", "OiPr": "isopropoxo"}, "about": "Each species is calculated as one uncharged molecule in vacuum, in its lowest form found, whatever its form in a real solid, liquid or vapour. Molecules are chosen to fill series, and some have never been made.", "series": ["Loss of Me from MMe3(OiPr) as a radical, in the gas", "Loss of X from Sn(OiPr)X3 as a radical, in the gas", "Loss of Me from SnMe3Z as a radical, in the gas"], "method": {"program": "The DFT code, in Gaussian basis sets, with all electrons and scalar relativity (X2C).", "structures": "Shapes, conformers and spins were searched with the learned potential OrbMol-v2. The lowest few of each spin were then relaxed in PBE0-D3(BJ), which also gave the harmonic vibrations. That used x2c-TZVPPall on C and H, and the energies' basis on other atoms.", "energies": "Single points on those structures, each with a search for lower electronic states, in x2c-TZVPPall (quadruple zeta from K on) with added diffuse functions, and with no counterpoise correction. Open shells are unrestricted, and so is a singlet where that lowers it. Each species has the spin that is lowest in ωB97M-V, which is the main method. ωB97M(2) is a double hybrid.", "CCSD(T)": "On restricted Hartree–Fock orbitals, in x2c-TZVPPall, plus MP2's change on going to x2c-QZVPPall with added diffuse functions. Hf to Hg instead have cc-pwCVTZ-PP and cc-pwCVQZ-PP, with core potentials. The valence is correlated, with any shells just under it, and the rest is frozen. It isn't extrapolated to a complete basis.", "thermal_terms": "An ideal gas at 1 bar, of rigid rotors with PBE0-D3(BJ)'s unscaled harmonic vibrations. The entropy of modes under about 100 cm⁻¹ is damped by Grimme's formula. Only one conformer counts, so entropies and free energies of floppy molecules are rough. All the methods share these terms, and the spin–orbit shift.", "charges_and_bond_orders": "Intrinsic charges and spin populations come from the DFT code's own form of intrinsic atomic orbitals, and bond orders are Wiberg–Mayer indices in similar orbitals.", "spin_orbit_coupling": "Its shift is that of self-consistent two-component PBE0, in a triple-zeta basis with spin–orbit core potentials on heavy atoms. A light degenerate radical has its first-order lowering instead, and a free F, Cl or Br atom has its hydride's shift plus that lowering (an atom's from the DFT code's built-in PBE atom)."}, "check_against_measurements": "On 36 measured main-group bond enthalpies (nearly all to H, halogens or alkyls, and none of them to Ga or In), ωB97M-V is off by a mean of 10 kJ/mol (3.1%), and passes the marks that were set beforehand. Its changes between like molecules are 18% off, and 40 of the 40 clear ones have the right sign. The other methods' mean errors are PBE0-D3(BJ) 4.7% on 39, r²SCAN-D4 5.4% on 39, ωB97M(2) 3.3%, CCSD(T) 3.3% on 38. Cases that the two ωB97M functionals were probably fitted to don't count for those.", "check_of_the_search": "Of 139 random reactions that were searched again, with 2.5 times the effort and other random starts, 0 of 263 species and 2 of 32 saddles came out over 4 kJ/mol lower. The largest fall in a barrier was 41 kJ/mol (13%). The reaction enthalpies moved by a mean of 0.1 kJ/mol (0.04%). That leaves out 1 whose repeat hadn't ended.", "products_less_reactants": {"enthalpy_at_298_K_kJ_per_mol": {"ωB97M-V": 289.1, "PBE0-D3(BJ)": 277.9, "r²SCAN-D4": 256.9, "ωB97M(2)": 292.7, "CCSD(T)": 289.5}, "agreement": "The 5 values agree on its sign. They span 36 kJ/mol, or 12% of ωB97M-V's.", "its_parts_kJ_per_mol": {"ωB97M-V electronic energy": 303.7, "spin–orbit shift": -0.2, "PBE0-D3(BJ) zero-point energy": -18.6, "heating to 298 K": 4.3}, "PBE0-D3(BJ)_entropy_at_298_K_J_per_mol_K": 160, "ωB97M-V_Gibbs_energy_at_1_bar_kJ_per_mol": {"298 K": 241, "500 K": 208, "700 K": 175}, "D3(BJ)_dispersion's_part_of_PBE0's_value_kJ_per_mol": 8.9}, "the_broken_bond_in_PBE0-D3(BJ)": {"ligand": "Me", "distances_Å": {"Sn–C": 2.143}, "bond_order": 0.86, "relaxed_force_constant_N_per_m": 212, "ligand's_intrinsic_charge_e": -0.29, "ligand's_Bader_charge_e": -0.38, "electronic_energy_to_part_the_unrelaxed_fragments_kJ_per_mol": 330, "their_relaxation_afterwards_kJ_per_mol": {"the rest": -6, "the ligand": -32}}, "ceilings_on_the_rate": {"method": "A rough ceiling, as no path was searched: the equilibrium constant, times the rate at which the two products would rejoin if every collision of hard spheres 5 Å across did so, and at most kT/h. A barrier to rejoining, a change of spin or the need to line up makes the real rate lower, perhaps by powers of ten. It's the forward rate alone, in the high-pressure limit, so a small molecule at a reactor's pressure can be far slower, and a surface far faster. The rates aren't checked against measurements, and an error of 10 kJ/mol changes one 8-fold at 300 °C. The methods share their entropies, whose error can be tenfold too, and isn't in the spread.", "200 °C": {"log10_of_the_rate_per_s": {"ωB97M-V": -13.4, "PBE0-D3(BJ)": -12.2, "r²SCAN-D4": -9.9, "ωB97M(2)": -13.8, "CCSD(T)": -13.5}, "spread_across_methods_in_powers_of_ten": 4.0, "in_ωB97M-V": {"set_by": "the products' parting", "ΔH_kJ_per_mol": 289, "log10_of_the_prefactor_of_exp(−ΔH/RT)_per_s": 18.5}}, "300 °C": {"log10_of_the_rate_per_s": {"ωB97M-V": -7.9, "PBE0-D3(BJ)": -6.9, "r²SCAN-D4": -4.9, "ωB97M(2)": -8.2, "CCSD(T)": -7.9}, "spread_across_methods_in_powers_of_ten": 3.3, "in_ωB97M-V": {"set_by": "the products' parting", "ΔH_kJ_per_mol": 289, "log10_of_the_prefactor_of_exp(−ΔH/RT)_per_s": 18.4}}, "400 °C": {"log10_of_the_rate_per_s": {"ωB97M-V": -4.0, "PBE0-D3(BJ)": -3.1, "r²SCAN-D4": -1.5, "ωB97M(2)": -4.2, "CCSD(T)": -4.0}, "spread_across_methods_in_powers_of_ten": 2.8, "in_ωB97M-V": {"set_by": "the products' parting", "ΔH_kJ_per_mol": 288, "log10_of_the_prefactor_of_exp(−ΔH/RT)_per_s": 18.4}}}, "species": [{"species": "SnMe3(OiPr)", "name": "isopropoxotrimethyltin", "formula": "C6H16OSn", "spin": "singlet", "starts_relaxed": {"by the learned potential": 32, "by DFT, until clearly higher": 3}, "in_PBE0-D3(BJ)": {"bonds_to_the_centre": [{"ligand": "Me", "count": 3, "distances_Å": {"Sn–C": 2.141}, "bond_order": 0.86, "relaxed_force_constant_N_per_m": 214, "ligand's_intrinsic_charge_e": -0.29}, {"ligand": "OiPr", "count": 1, "distances_Å": {"Sn–O": 1.986}, "bond_order": 0.69, "relaxed_force_constant_N_per_m": 290, "ligand's_intrinsic_charge_e": -0.51}], "angles_degrees": {"C–Sn–C": [112, 113, 114], "C–Sn–O": [102, 107]}, "centre's_charge_e": {"intrinsic": 1.37, "Bader": 1.81}, "dipole_moment_D": 1.85, "highest_filled_level_eV": -6.96, "orbital_gap_eV": 6.53, "zero_point_energy_kJ_per_mol": 539.4, "entropy_at_298_K_J_per_mol_K": 499, "strongest_harmonic_infrared_bands_[cm⁻¹,km/mol]": [[541, 60], [778, 139], [1009, 85], [1169, 102], [1191, 52]], "atoms_Å": "Sn 0.000 0.000 0.000; C 1.563 -1.454 0.170; H 1.161 -2.461 0.063; H 2.058 -1.370 1.136; H 2.295 -1.280 -0.618; C -1.211 0.140 1.763; H -0.588 0.327 2.637; H -1.760 -0.789 1.918; H -1.925 0.956 1.657; C -1.115 -0.213 -1.807; H -1.603 -1.186 -1.847; H -0.443 -0.118 -2.659; H -1.871 0.569 -1.866; C 1.619 3.941 0.302; C 1.201 2.590 0.847; C 2.302 1.970 1.692; O 0.861 1.772 -0.246; H 1.858 4.636 1.111; H 0.817 4.369 -0.301; H 2.500 3.829 -0.333; H 0.320 2.742 1.494; H 2.584 2.626 2.519; H 1.983 1.016 2.122; H 3.185 1.785 1.076"}}, {"species": "SnMe2(OiPr)", "name": "isopropoxodimethyltin", "formula": "C5H13OSn", "spin": "doublet", "⟨S²⟩_in_ωB97M-V": 0.753, "starts_relaxed": {"by the learned potential": 32, "by DFT, until clearly higher": 3}, "in_PBE0-D3(BJ)": {"bonds_to_the_centre": [{"ligand": "Me", "count": 1, "distances_Å": {"Sn–C": 2.158}, "bond_order": 0.91, "relaxed_force_constant_N_per_m": 191, "ligand's_intrinsic_charge_e": -0.25}, {"ligand": "Me", "count": 1, "distances_Å": {"Sn–C": 2.171}, "bond_order": 0.88, "relaxed_force_constant_N_per_m": 181, "ligand's_intrinsic_charge_e": -0.27}, {"ligand": "OiPr", "count": 1, "distances_Å": {"Sn–O": 1.99}, "bond_order": 0.77, "relaxed_force_constant_N_per_m": 281, "ligand's_intrinsic_charge_e": -0.48}], "angles_degrees": {"C–Sn–C": [112], "C–Sn–O": [100, 104]}, "centre's_charge_e": {"intrinsic": 1.0, "Bader": 1.34}, "centre's_intrinsic_spin_population": 0.69, "dipole_moment_D": 1.48, "highest_filled_level_eV": -5.53, "orbital_gap_eV": 2.8, "zero_point_energy_kJ_per_mol": 442.6, "entropy_at_298_K_J_per_mol_K": 464, "strongest_harmonic_infrared_bands_[cm⁻¹,km/mol]": [[611, 46], [772, 43], [1006, 85], [1164, 112], [3130, 71]], "atoms_Å": "Sn 0.000 0.000 0.000; C -0.780 1.998 0.238; H 0.016 2.689 0.511; H -1.219 2.294 -0.716; H -1.549 2.002 1.008; C 1.307 -0.151 -1.727; H 2.157 0.519 -1.602; H 0.733 0.144 -2.607; H 1.668 -1.171 -1.850; C -1.324 -3.310 -0.220; C -1.648 -2.194 -1.199; C -3.004 -2.397 -1.847; O -1.663 -0.942 -0.556; H -2.062 -3.323 0.585; H -1.328 -4.284 -0.715; H -0.337 -3.161 0.227; H -0.885 -2.202 -1.995; H -3.783 -2.403 -1.082; H -3.216 -1.586 -2.544; H -3.041 -3.344 -2.391"}}, {"species": "Me", "name": "methyl radical", "formula": "CH3", "smiles": "[CH3]", "spin": "doublet", "⟨S²⟩_in_ωB97M-V": 0.753}], "run_times": ["search over shapes, conformers and spins, with the learned potential OrbMol-v2, 3 runs (4 to 24 atoms): 14 to 259 s each on 4 vCPUs (AMD EPYC).", "PBE0-D3(BJ) relaxations and vibrations, in the DFT code, 2 runs (20 to 24 atoms): 443 to 474 s each on 8 vCPUs (AMD EPYC).", "single points in four functionals, with PBE0's charges and bond orders, in the DFT code, 2 runs (20 to 24 atoms): 108 to 176 s each on 8 vCPUs (AMD EPYC).", "PBE0-D3(BJ) relaxations and vibrations, in the DFT code (4 atoms): 14 s on 4 vCPUs (Intel Xeon).", "single points in four functionals, with PBE0's charges and bond orders, in the DFT code (4 atoms): 15 s on 4 vCPUs (AMD EPYC).", "PBE0 single points without and with spin–orbit coupling, in the DFT code, 2 runs (20 to 24 atoms): 17 to 72 s each on 8 vCPUs (AMD EPYC).", "CCSD(T) in a triple-zeta basis, and MP2 in a quadruple-zeta one, in the DFT code, 2 runs (20 to 24 atoms): 515 to 1,381 s each on 32 vCPUs (AMD EPYC).", "CCSD(T) in a triple-zeta basis, and MP2 in a quadruple-zeta one, in the DFT code, in which at least one calculation stopped for want of memory (20 atoms): 204 s on 16 vCPUs (AMD EPYC).", "PBE0 single points without and with spin–orbit coupling, in the DFT code (4 atoms): 3 s on 4 vCPUs (AMD EPYC).", "CCSD(T) in a triple-zeta basis, and MP2 in a quadruple-zeta one, in the DFT code (4 atoms): 4 s on 4 vCPUs (AMD EPYC).", "PBE0-D3(BJ) single points of the two unrelaxed fragments, in the DFT code (20 atoms): 11 s on 8 vCPUs (AMD EPYC)."]}